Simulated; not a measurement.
{"formula": "Bi6MoO12", "space_group": "R-3", "property": "spin–orbit splittings at the band edges", "method": {"name": "r²SCAN with spin–orbit coupling", "program": "dft", "known_error": "In our tests on 11 semiconductors with no atom heavier than tellurium, r²SCAN's split-off energies were typically 5% under the measured ones (in Carrier and Wei, arXiv:cond-mat/0403409), while its gaps are usually too narrow, and its spin splittings have had only one test against measurement (Sakano et al., arXiv:1205.3005)."}, "notes": ["The bands, and so the gap, were made self-consistent with spin–orbit coupling, with no atom moved.", "The crystal has an inversion, which with time reversal keeps every level twofold, so no band's spins are split.", "Coordinates of k are in the reciprocal axes of the conventional cell.", "The remaining notes are on the crystal's structure and ground state.", "With spin–orbit coupling a gap in r²SCAN is usually too narrow, so it needn't be nearer the real one than the gap without."], "structure": {"cell": {"a": 10.407, "c": 9.354}, "sites": [["Bi", "18f", 0.0472, 0.2387, 0.6599], ["Mo", "3a", 0, 0, 0], ["O", "18f", 0.0412, 0.1694, 0.8837], ["O", "18f", 0.0397, 0.2001, 0.3861]], "relaxed_in": "r²SCAN", "starting_structure": "a calculated one from the Alexandria database"}, "values": {"r²SCAN_gap_without_the_coupling_eV": 2.02, "r²SCAN_gap_with_the_coupling_eV": 1.82, "valence_top_at": "zone-boundary point k = (0, 1, 0.5)", "conduction_bottom_at": "Γ", "valence_spin_splitting_meV": 0, "valence_spin_splitting_coefficient_α_eV_Å": 0, "conduction_spin_splitting_meV": 0, "conduction_spin_splitting_coefficient_α_eV_Å": 0}, "ground_state": {"method": "r²SCAN", "program": "dft", "energy_above_hull_meV_per_atom": 31, "magnetic_order": "none"}, "notes_on_the_results": {"notes": ["Without the coupling, neither edge is a threefold level that lies clear of the other bands, so no split-off energy is given.", "The remaining notes are on the crystal's structure and ground state.", "Without spin–orbit coupling, a wide gap in r²SCAN of an oxide of Bi is typically within about 10% of the measured edge of absorption."]}, "run_times": {"this_property": ["r²SCAN+SOC single point with band energies (19 atoms, 54 k-points, with a search for the band edges over many further k-points): 16 s on 16 vCPUs (AMD EPYC)."]}}